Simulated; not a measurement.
{"title": "SiH₂* → SiH* + H*, bridging the two atoms of one dimer (Si and Si) on Si(001)-2×1, with one C atom in the nearest like top site that isn't bonded to the site", "sort": "decomposition of an adsorbed fragment", "process": "epitaxy on Si from the vapour, or its doping, pretreatment or contamination", "equation": "SiH₂* → SiH* + H*", "surface": "Si(001)-2×1, with one C atom in the nearest like top site that isn't bonded to the site: rows of dimers, eight to a cell. It is clean but for the reacting site. The site is the two atoms of one dimer (Si and Si), which the group bridges. In the equation, * marks a group on the surface.", "series": [{"series": "decomposition of an adsorbed fragment, as a guest atom changes (reaction: SiH₂* → SiH* + H*; crystal: Si; face: (001)-2×1; cover of the other sites: none; bridging the two atoms of one dimer (Si and Si))", "what_changes": "a guest atom", "here": "with one C atom in the nearest like top site that isn't bonded to the site"}, {"series": "decomposition of an adsorbed fragment, as the site changes (reaction: SiH₂* → SiH* + H*; crystal: Si; face: (001)-2×1; cover of the other sites: none; a guest atom: with one C atom in the nearest like top site that isn't bonded to the site)", "what_changes": "the site", "here": "bridging the two atoms of one dimer (Si and Si)"}], "method": {"slab": "The slab has 7 atomic layers, and was built at the bulk's r²SCAN+rVV10 lattice constants. Its lowest two layers are held, as is the underside's ending of H. The top's reconstruction and cover were chosen, and weren't tested against others. For this record DFT relaxed all but the 64 held atoms of the slab's 147 (Si₁₁₂CH₃₄), in a periodic cell of 15.37 by 15.37 Å at 90° (2.36 nm²) that is 25 Å high.", "dft": "Plane-wave PAW DFT in our DFT code, with a cutoff of 510 eV (around which the plane waves fade out), the single k-point (0.25, 0.25), Gaussian smearing of 0.02 eV and a dipole correction. Structures were converged on r²SCAN+rVV10's own forces, to 0.03 eV/Å unless a doubt says otherwise, by our optimiser, in which a learned potential only chooses the next point. Each energy is then a single point with a search for lower electronic states, magnetic ones included. The values in HSE06-D3(BJ), rev-vdW-DF2 and RPBE are such single points on r²SCAN+rVV10's structures, and not those methods' own minima or saddles. RPBE has no dispersion term, so can put a state that dispersion binds, as it does a large adsorbed molecule, far too high.", "search": "Paths were searched with the potential PET-MAD (PET-MAD-S 1.6, learned from r²SCAN without spin), with D3(BJ) added. From 4 choices of reacting atoms it relaxed 97 poses with the bonds half made, tried to climb from 5 of them to saddles, and drove the bonds from 10 other starts, and found 15 paths, repeats included. The choices were of these sorts: the group's H moves to a surface C atom that is two bonds from its site; the group's H moves to a surface Si atom that is two bonds from its site. 3 of the lowest paths were then tried in DFT. The record gives one that runs downhill from the gas if there is one, and otherwise the lowest, preferring those without side reactions. Each saddle has a negative curvature in DFT, and was followed down on both sides. A lower path, or another reaction altogether, may exist.", "zero_point_terms": "They are harmonic, from the vibrations of 9 atoms at and around the reacting bonds, with all the others held. Each is for r²SCAN+rVV10's own states, and needn't suit a method whose value is between others.", "warnings": "The optimiser's points go through the program's interface for dynamics, which can warn of a trajectory's energy whenever the search jumps to an unrelated structure. A real change of electronic state at a given structure shows against its single point, and is then listed as a doubt."}, "known_errors": ["This sort of step missed our check against measurements. Against a barrier that we estimated from the measured lifetime of SiH₃ on Si(001) and an assumed prefactor, with zero-point terms added and the lowest of our mechanisms, r²SCAN+rVV10 was 0.34 eV too low (36% of its size). On the same structures the error was 0.34 eV (37%) in HSE06-D3(BJ), 0.53 eV (56%) in rev-vdW-DF2, 0.40 eV (43%) in RPBE.", "In 94 random steps of this kind, a second search with two to four times the tries found a path more than 0.1 eV lower, or one with no barrier, in 6, where barriers averaged 1.0 eV. Six slower ones hadn't ended, and neither search can find a mechanism that wasn't among its routes.", "On our structures, mostly of non-metals, VASP's single points repeated 133 of r²SCAN+rVV10's barriers to 0.008 eV on average (1% of their mean size), and 159 reaction energies to 0.012 eV (1%). A finer k-mesh moved such values by under 0.01 eV on average (under 1%), and by 0.17 eV at most.", "Energies are electronic ones, extrapolated to no smearing, with no zero-point, thermal or entropy terms and no spin–orbit coupling. They hold for this slab and coverage, and the slab's size wasn't varied for this case."], "doubts": ["Some of these results are doubtful; see the notes after them."], "reacting_bonds": {"site_and_mechanism": "the group's H moves to a surface Si atom that is two bonds from its site", "bonds_to_form": ["H146–Si15"], "bonds_to_break": ["Si145–H146"]}, "outcome": "One saddle was found on the path.", "values": [{"quantity": "barrier", "definition": "The energy of the saddle less that of the surface before the step.", "eV": {"r²SCAN+rVV10": 1.13, "HSE06-D3(BJ)": 1.23, "rev-vdW-DF2": 1.04, "RPBE": 1.08}, "agreement": "The slab's 3 methods with dispersion span 0.19 eV, or 17% of r²SCAN+rVV10's value.", "zero_point_term_to_add_eV": {"r²SCAN+rVV10": -0.1}}, {"quantity": "reverse barrier", "definition": "The energy of the saddle less that of the path's end.", "eV": {"r²SCAN+rVV10": 1.08, "HSE06-D3(BJ)": 1.09, "rev-vdW-DF2": 0.88, "RPBE": 0.89}, "agreement": "The slab's 3 methods with dispersion span 0.21 eV, or 19% of r²SCAN+rVV10's value.", "zero_point_term_to_add_eV": {"r²SCAN+rVV10": -0.08}}, {"quantity": "reaction energy", "definition": "The energy of the path's end less that of the surface before the step. It's negative where the step releases energy. The product is the minimum in which this path ends, and may not be the lowest.", "eV": {"r²SCAN+rVV10": 0.05, "HSE06-D3(BJ)": 0.13, "rev-vdW-DF2": 0.16, "RPBE": 0.19}, "agreement": "The slab's 3 methods with dispersion agree on the sign, and span 0.11 eV. RPBE, without dispersion, has the same sign as r²SCAN+rVV10.", "zero_point_term_to_add_eV": {"r²SCAN+rVV10": -0.02}}, {"quantity": "reaction energy to the lowest product found", "definition": "The same equation's energy, to the lowest product of a separate search over sites and conformers, which a learned potential proposed and DFT relaxed. No path to that product was calculated. This case's series take this value. Its route or site, before it relaxed: the group's H moves to a surface C atom that is two bonds from its site. In it C7 is bonded to H147, Si23, Si19 and Si8; Si145 is bonded to H146, Si12, Si11 and Si8; H147 is bonded to C7.", "eV": {"r²SCAN+rVV10": -0.33, "HSE06-D3(BJ)": -0.38, "rev-vdW-DF2": -0.34, "RPBE": -0.31}, "agreement": "The slab's 3 methods with dispersion agree on the sign, and span 0.05 eV, or 15% of r²SCAN+rVV10's value. RPBE, without dispersion, has the same sign as r²SCAN+rVV10."}], "rate_constants": {"about": "log₁₀ of rates in s⁻¹ over one saddle at one site, by harmonic transition-state theory. Each takes its method's energies, and r²SCAN+rVV10's quantum vibrations of the atoms that the zero-point terms cover, with those under 50 cm⁻¹ raised to that. The spread is that of the methods with dispersion. It isn't the whole error, since tunnelling, other paths, anharmonic motion and the other atoms' entropy are left out. None is given where a barrier is too low for the theory, or from a molecule that the method binds by under 3kT. They haven't been checked against measurements, and aren't rates of growth or etching.", "tables": [{"of": "From the surface before the step over the saddle.", "rates": [{"celsius": 400, "log10_per_second": {"r²SCAN+rVV10": 5.0, "HSE06-D3(BJ)": 4.3, "rev-vdW-DF2": 5.7, "RPBE": 5.4}, "spread_in_decades": 1.4}, {"celsius": 600, "log10_per_second": {"r²SCAN+rVV10": 6.8, "HSE06-D3(BJ)": 6.3, "rev-vdW-DF2": 7.3, "RPBE": 7.1}, "spread_in_decades": 1.0}, {"celsius": 800, "log10_per_second": {"r²SCAN+rVV10": 8.0, "HSE06-D3(BJ)": 7.5, "rev-vdW-DF2": 8.4, "RPBE": 8.2}, "spread_in_decades": 0.9}, {"celsius": 1000, "log10_per_second": {"r²SCAN+rVV10": 8.8, "HSE06-D3(BJ)": 8.4, "rev-vdW-DF2": 9.1, "RPBE": 9.0}, "spread_in_decades": 0.7}]}, {"of": "Backwards from the path's end over the saddle.", "rates": [{"celsius": 400, "log10_per_second": {"r²SCAN+rVV10": 5.3, "HSE06-D3(BJ)": 5.2, "rev-vdW-DF2": 6.8, "RPBE": 6.7}, "spread_in_decades": 1.6}, {"celsius": 600, "log10_per_second": {"r²SCAN+rVV10": 7.1, "HSE06-D3(BJ)": 7.0, "rev-vdW-DF2": 8.2, "RPBE": 8.1}, "spread_in_decades": 1.2}, {"celsius": 800, "log10_per_second": {"r²SCAN+rVV10": 8.2, "HSE06-D3(BJ)": 8.1, "rev-vdW-DF2": 9.1, "RPBE": 9.1}, "spread_in_decades": 1.0}, {"celsius": 1000, "log10_per_second": {"r²SCAN+rVV10": 9.0, "HSE06-D3(BJ)": 8.9, "rev-vdW-DF2": 9.8, "RPBE": 9.7}, "spread_in_decades": 0.9}]}]}, "notes": ["HSE06-D3(BJ)'s values are less sure, since the program warned of the surface before the step, the saddle and the path's end (dispersion reference change)."], "states": {"about": "All of these are r²SCAN+rVV10's, unless a key names another method. An atom's number is its place in the cell, and a bonded neighbour is any atom within about 1.3 times the sum of the covalent radii, which at a saddle can be a mere contact. Energies count from the surface before the step, with any arriving gas far away. An imaginary wavenumber is from DFT's curvature along a direction that the optimiser's model gave, so its size is a lower limit. Stiff vibrations are the harmonic ones above 1300 cm⁻¹, of the atoms around the reacting bonds alone. Bader's charges are left out where their basins were doubtful, and on a slab with covalent bonds between like atoms, where their signs can mislead. Löwdin's are on another scale, and are too positive by the electrons that their orbitals miss, as their mean shows. Atoms' moments are Hirshfeld's. A slab's gap and edges are those of the whole thin slab at its k-points, surface states and underside included, so they aren't the material's own. Those points omit Γ, so they can overstate even the slab's gap, and serve only to compare states. The dipole is the whole cell's, and is positive where its positive end is on top.", "in_order": [{"state": "the surface before the step", "is": "a minimum", "energy_eV": 0.0, "lengths_Å": {"H146–Si15": 3.91, "Si145–H146": 1.48}, "stiff_vibrations_per_cm": [2197, 2224], "bonded_neighbours_Å": {"Si15": "Si16 2.31, Si31 2.41, Si27 2.41", "Si145": "H146 1.48, H147 1.48, Si12 2.32, Si11 2.33", "H146": "Si145 1.48"}, "loewdin_charges_e": {"Si15": -0.14, "Si145": 0.35, "H146": -0.04, "mean of all atoms": 0.04}, "gap_eV": {"r²SCAN+rVV10": 0.62, "HSE06-D3(BJ)": 1.0}, "band_edges_from_the_vacuum_eV": {"r²SCAN+rVV10": {"highest_filled": -5.18, "lowest_empty": -4.56}, "HSE06-D3(BJ)": {"highest_filled": -5.35, "lowest_empty": -4.35}}, "dipole_e_Å": -0.1}, {"state": "the path's start", "is": "a minimum", "energy_eV": 0.0, "lengths_Å": {"H146–Si15": 3.91, "Si145–H146": 1.48}}, {"state": "the saddle", "is": "a saddle", "energy_eV": 1.13, "lengths_Å": {"H146–Si15": 1.66, "Si145–H146": 2.11}, "angles_deg": {"Si145–H146–Si15": 134}, "imaginary_wavenumber_per_cm": 808, "stiff_vibrations_per_cm": [2111], "bonded_neighbours_Å": {"Si15": "H146 1.66, Si16 2.36, Si27 2.40, Si31 2.46", "Si145": "H147 1.50, Si11 2.31, Si12 2.34", "H146": "Si15 1.66"}, "loewdin_charges_e": {"Si15": 0.02, "Si145": 0.12, "H146": -0.01, "mean of all atoms": 0.04}, "gap_eV": {"r²SCAN+rVV10": 0.25, "HSE06-D3(BJ)": 0.56}, "dipole_e_Å": -0.18}, {"state": "the path's end", "is": "a minimum", "energy_eV": 0.05, "lengths_Å": {"H146–Si15": 1.49, "Si145–H146": 4.34}, "stiff_vibrations_per_cm": [2034, 2170], "bonded_neighbours_Å": {"Si15": "H146 1.49, Si27 2.39, Si31 2.39, Si16 2.39", "Si145": "H147 1.52, Si12 2.32, Si11 2.33", "H146": "Si15 1.49"}, "loewdin_charges_e": {"Si15": 0.18, "Si145": 0.05, "H146": -0.04, "mean of all atoms": 0.04}, "moments_muB": {"cell": 0.0, "Si16": -0.57, "Si145": 0.33, "Si11": 0.16, "Si12": 0.16}, "gap_eV": {"r²SCAN+rVV10": 0.5, "HSE06-D3(BJ)": 0.87}, "dipole_e_Å": -0.24}]}, "structures": {"about": "Positions in Å of the reacting groups and the atoms that hold them, with the vacuum along +z. The slab is periodic in its plane, so two bonded atoms may be printed a cell apart. The minima and saddles are r²SCAN+rVV10's.", "the path's start": "Si11 8.34 7.58 14.90; Si12 10.76 7.69 14.93; Si15 8.28 11.55 15.23; Si16 10.49 11.59 14.55; Si27 7.81 9.65 13.83; Si31 7.80 13.44 13.81; Si145 9.54 7.63 16.90; H146 9.51 8.84 17.76; H147 9.63 6.37 17.69", "the saddle": "Si11 8.31 7.59 14.94; Si12 10.73 7.79 15.06; Si15 8.40 11.40 15.13; Si16 10.66 11.57 14.49; Si27 7.80 9.56 13.72; Si31 7.75 13.41 13.89; Si145 9.34 8.50 16.80; H146 8.65 10.47 16.48; H147 9.37 7.69 18.06", "the path's end": "Si11 8.33 7.55 14.96; Si12 10.85 7.70 14.97; Si15 8.41 11.53 15.01; Si16 10.80 11.55 14.94; Si27 7.79 9.56 13.80; Si31 7.79 13.48 13.78; Si145 9.59 7.60 16.91; H146 7.87 11.55 16.39; H147 9.69 6.09 17.05"}, "notes_on_the_results": {"doubts": ["The program warned of the lowest product in HSE06-D3(BJ) (dispersion reference change).", "A lower electronic state turned up at the path's end, and was relaxed there. The path itself was followed in a higher one."]}, "run_times": ["relaxations with the learned potential PET-MAD and D3(BJ) (147 atoms): 42 s on 8 vCPUs (AMD EPYC).", "r²SCAN+rVV10 relaxation in our DFT code, with the learned potential PET-MAD choosing the steps, 5 runs (147 atoms): 83 to 235 s each on 16 vCPUs (AMD EPYC).", "r²SCAN+rVV10 single point in our DFT code, with a search for lower electronic states, 8 runs (147 atoms): 134 to 256 s each on 16 vCPUs (AMD EPYC).", "search for the step's paths with the learned potential PET-MAD and D3(BJ) (147 atoms): 646 s on 16 vCPUs (AMD EPYC).", "r²SCAN+rVV10 search for saddles and their ends in our DFT code, with the learned potential PET-MAD choosing the steps (147 atoms): 1,395 s on 16 vCPUs (Intel Xeon).", "rev-vdW-DF2 single point in our DFT code, with a search for lower electronic states, 2 runs (147 atoms): 67 to 173 s each on 16 vCPUs (AMD EPYC, Intel Xeon).", "RPBE single point in our DFT code, with a search for lower electronic states, 2 runs (147 atoms): 47 to 89 s each on 16 vCPUs (AMD EPYC).", "HSE06-D3(BJ) single point in our DFT code, with a search for lower electronic states (147 atoms): 19 s on one H200.", "rev-vdW-DF2 single points on 2 structures in our DFT code, with a search for lower electronic states (147 atoms): 182 s on 16 vCPUs (AMD EPYC).", "RPBE single points on 2 structures in our DFT code, with a search for lower electronic states (147 atoms): 175 s on 16 vCPUs (AMD EPYC).", "HSE06-D3(BJ) single points on 2 structures in our DFT code, with a search for lower electronic states (147 atoms): 46 s on one H200.", "r²SCAN+rVV10 force constants by finite differences in our DFT code, 3 runs (147 atoms): 535 to 1,826 s each on 16 vCPUs (AMD EPYC, Intel Xeon).", "search for the lowest product with the learned potential PET-MAD and D3(BJ) (147 atoms): 311 s on 16 vCPUs (AMD EPYC).", "HSE06-D3(BJ) single point in our DFT code, with a search for lower electronic states (147 atoms): 1,008 s on 16 vCPUs (Intel Xeon)."]}